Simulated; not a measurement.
{"formula": "MnS", "space_group": "F-43m", "property": "relaxed structure and ground state", "method": {"name": "PBEsol", "program": "dft", "in_general": "The crystal is relaxed with density functional theory in a plane-wave PAW code, using PBEsol, a GGA functional, with spin. DFT starts from a learned potential's guess (PET-MAD or PET-OMat) where that lies near the starting structure, and from the starting structure too where the guess goes far. A few collinear magnetic orders are tried wherever a moment survives, and the relaxation keeps the starting symmetry unless such an order lowers it. All this is at 0 K, for perfectly ordered crystals, without zero-point energy, spin–orbit coupling, a Hubbard U or long-range dispersion forces."}, "structure": {"cell": {"a": 5.351}, "sites": [["Mn", "4a", 0, 0, 0], ["S", "4c", 0.25, 0.25, 0.25]], "relaxed_in": "PBEsol", "starting_structure": "a measured one from the Crystallography Open Database", "before_relaxation": {"space_group": "F-43m", "cell": {"a": 5.6}, "sites": [["Mn", "4a", 0, 0, 0], ["S", "4c", 0.25, 0.25, 0.25]]}}, "values": {"volume_Å3_per_atom": 19.16, "density_g_per_cm3": 3.77, "formation_energy_eV_per_atom": -0.509, "band_gap_eV": 0.69, "least_direct_gap_eV": 1.02, "magnetic_order": "antiferromagnetic", "net_spin_moment_μB_per_formula_unit": 0.0, "largest_atomic_spin_moment_μB": 3.62}, "measured": ["Measured at an unlisted temperature: a = 5.600 Å (Wyckoff, Crystal Structures, volume 1, 1963; COD 9008854). The relaxed volume is 12.8% smaller."], "notes_on_the_results": {"notes": ["Relaxed MnS: space group F-43m, 2 atoms in the primitive cell, 19.16 Å³ per atom, 3.77 g/cm³", "Neighbours: Mn has 4 S at 2.32 Å [MnS₄ tetrahedron]. S has 4 Mn at 2.32 Å. The shortest Mn–Mn distance is 3.78 Å.", "Formation energy: −0.509 eV per atom, from α-Mn (space group I-43m, taken as ferrimagnetic, unlike the real metal) and orthorhombic S₈ (space group Fddd).", "Magnetism: antiferromagnetic, with no net moment. Spins are opposed in 2/3 of the Mn–Mn pairs at 3.78 Å and in 1/3 at 5.35 Å. The moments within atomic spheres, whose radii are about 0.4 of each atom's shortest bond and so grow with it, are Mn ±3.62 μB.", "This is the lowest state found from six collinear starts. On the structure relaxed from parallel spins, rougher runs with fewer k-points give the states these energies in meV per Mn, by the share of Mn–Mn pairs that are opposed: this order (2/3 at 3.87 Å and 1/3 at 5.47 Å), −375; 2/3 at 3.87 Å and none at 5.47 Å, −366; 7/12 at 3.87 Å and half at 5.47 Å, −332; half at 3.87 Å and all at 5.47 Å, −280; parallel, 0. With each relaxed and with the full k-points, this state lies 405 meV per Mn below parallel spins. The list leaves out further states, from −189 up. In the list, the state at 0 is a metal.", "This order strains the crystal by up to 1.3%, which is averaged out in the structure above.", "Band gap (PBEsol): 0.69 eV, indirect. The least direct gap is 1.02 eV. That is in the zone of the magnetic cell, which is 4 times as large as the crystal's primitive cell and folds its bands."]}, "run_times": {"this_calculation": ["PBEsol single point, 10 runs (spin-polarised): from 4 s (2 atoms, 12×12×12 k-mesh, light settings) to 59 s (8 atoms, 432 k-points, light settings) on 4 vCPUs (Intel Xeon), summing to 3.6 min.", "PBEsol single point (8 atoms, 432 k-points, spin-polarised, light settings): 39 s on 16 vCPUs (Intel Xeon).", "PBEsol relaxation, 6 runs (spin-polarised): from 12 s (4 atoms, 256 k-points, 2 steps) to 76 s (2 atoms, 17×17×17 k-mesh, 4 steps) on 4 vCPUs (Intel Xeon), summing to 4.6 min.", "PBEsol single point with band energies, 3 runs (8 atoms, 256 k-points, spin-polarised): from 27 s (bands at 7 k-points) to 43 s (bands at 91 k-points) on 4 vCPUs (Intel Xeon), summing to 1.8 min.", "Together these used 50 vCPU-minutes."]}}